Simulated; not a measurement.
{"formula": "Cs2W3O9(TeO3)", "space_group": "P6_3", "property": "the elastic constants, and the bulk, shear and Young's moduli", "method": {"name": "small strains, starting from the crystal as relaxed in SCAN", "program": "VASP 6.6.1", "run_in": "SCAN", "as_run": ["VASP strained the relaxed crystal, in SCAN."], "in_general": "The cell is strained slightly along each independent direction, its atoms are relaxed, and the elastic constants are read from the stresses, in the ground state's own method and magnetic order. The moduli are Hill's means for a dense polycrystal at 0 K. They say how a perfect crystal gives at first, and nothing of when it yields or breaks. Our DFT code, VASP or ABINIT gives the forces and stresses, and our own scripts fit the constants to them. Outside our DFT code they also relax the atoms, and they correct VASP's stress for its cutoff."}, "notes": ["VASP strained the relaxed crystal, in SCAN."], "caution": "Some of these results are doubtful; see the notes after them.", "values": {"bulk_modulus_in_GPa": null, "shear_modulus_in_GPa": null, "Young's_modulus_in_GPa": null}, "structure": {"cell": {"a": 7.325, "c": 12.487}, "sites": [["Cs", "2b", "1/3", "2/3", 0], ["Cs", "2b", "1/3", "2/3", 0.361], ["W", "6c", 0.1442, 0.3383, 0.6668], ["Te", "2a", 0, 0, 0.4302], ["O", "6c", 0.0895, 0.5483, 0.6302], ["O", "6c", 0.1221, 0.249, 0.1755], ["O", "6c", 0.1279, 0.8666, 0.5027], ["O", "6c", 0.1935, 0.3873, 0.803]], "relaxed_in": "SCAN", "starting_structure": "a measured one from the Crystallography Open Database"}, "notes_on_the_results": {"notes": ["Stiffness: no reliable result. Two cells with opposite strains lie on average 0.04 meV per atom lower than they would if their stress were linear in the strain, so the stresses give no reliable elastic constants. That happens where the atoms are about to shift off their places, and any strain of that kind tips them.", "A linear fit to the stresses all the same gives, in GPa, C₁₁ = 155, C₁₂ = 62.4, C₁₃ = 32.9, C₃₃ = 53.4, C₄₄ = 17.8 (atoms relaxed under strains of about 1%, x along a and y in the plane of a and b). Hill's mean of those gives a bulk modulus of 59.0 GPa and a shear modulus of 28.6 GPa. These numbers may be far off, and don't count as results."]}, "run_times": {"this_calculation": ["The learned potential PET-OMat, finite-difference Hessian to precondition DFT's relaxation, 5 runs (36 atoms): 14 to 27 s each on 4 vCPUs (AMD EPYC), summing to 98 s.", "VASP, SCAN relaxation in a fixed cell for the elastic constants, 3 runs (36 atoms, 48 k-points): from 28 min (7 steps) to 44 min (10 steps) on 16 vCPUs, summing to 1.9 h.", "VASP, SCAN relaxation in a fixed cell for the elastic constants (36 atoms, 48 k-points, 25 steps): 3.4 h on 32 vCPUs (AMD EPYC).", "VASP, SCAN relaxation in a fixed cell for the elastic constants, unconverged (36 atoms, 48 k-points, 26 steps): 2.4 h on 32 vCPUs (AMD EPYC).", "VASP, SCAN single point for the elastic constants (36 atoms, 48 k-points): 13 min on 16 vCPUs (Intel Xeon).", "Together these used 222 vCPU-hours."]}}